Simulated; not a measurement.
{"formula": "MgUB2O7", "space_group": "Pbcm", "property": "band gap", "method": {"name": "HSE06, without phonons or spin–orbit coupling, but for the values that name the coupling", "program": "dft", "known_error": ""}, "notes": ["The change that spin–orbit coupling makes to the gap is from HSE06 made self-consistent with it.", "HSE06's band edges weren't searched for again with the coupling, so its gap with that may really be narrower.", "Coordinates of k are in the reciprocal axes of the conventional cell."], "caution": "The crystal's structure or ground state is in some doubt; see the notes after the results.", "structure": {"cell": {"a": 7.345, "b": 9.777, "c": 7.888}, "sites": [["Mg", "4d", 0.2347, 0.0485, 0.25], ["U", "4d", 0.2233, 0.4478, 0.25], ["B", "4d", 0.129, 0.7419, 0.25], ["B", "4d", 0.4686, 0.7879, 0.25], ["O", "4d", 0.0189, 0.6317, 0.25], ["O", "4d", 0.0756, 0.8729, 0.25], ["O", "4d", 0.3157, 0.7024, 0.25], ["O", "4d", 0.3613, 0.2331, 0.25], ["O", "4d", 0.4567, 0.9265, 0.25], ["O", "8e", 0.2266, 0.0498, 0.5207]], "relaxed_in": "r²SCAN", "starting_structure": "a measured one from the Crystallography Open Database"}, "values": {"band_gap_eV": 4.37, "gap_type": "indirect, but nearly direct", "valence_top_at": "Γ", "conduction_bottom_at": "zone-boundary point k = (0.5, 0, 0)", "least_direct_gap_eV": 4.38, "least_direct_gap_at": "zone-boundary point k = (0.5, 0, 0)", "band_gap_with_spin_orbit_eV": 4.06, "least_direct_gap_with_spin_orbit_eV": 4.07}, "ground_state": {"method": "r²SCAN", "program": "dft", "energy_above_hull_meV_per_atom": 0, "band_gap_eV": 2.6, "band_gap_with_spin_orbit_eV": 2.28, "magnetic_order": "none"}, "notes_on_the_results": {"notes": ["A uranyl group also absorbs light from about 2.5 eV (Skrodzki et al., 2018, Sci. Rep. 8, 11629), by an excitation within the group, which a band gap leaves out.", "The remaining notes are on the crystal's structure and ground state.", "The ground state's band edges weren't searched for again with spin–orbit coupling, so its gap with that may be too wide."]}, "run_times": {"this_property": ["HSE06 single point with band energies (44 atoms, 3×3×3 k-mesh, bands at 7 k-points): 4.2 min on 32 vCPUs (AMD EPYC).", "HSE06 single point (44 atoms, 8 k-points): 1.9 min on 16 vCPUs (AMD EPYC).", "HSE06+SOC single point (44 atoms, 8 k-points): 16 min on 32 vCPUs (AMD EPYC).", "Together these used 11 vCPU-hours."]}}